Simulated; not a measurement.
{"formula": "CuAuO2", "space_group": "R-3m", "property": "magnetocrystalline anisotropy and orbital moments", "method": {"name": "r²SCAN with spin–orbit coupling, by second variation with a local stand-in for r²SCAN's exchange–correlation kernel in the spins' response", "program": "dft", "known_error": "On 20 ferromagnetic metals in our tests, given their measured structures and orders, it had the measured easy direction for 15 and the anisotropy constant within a factor of two for 10, but another order can reverse its sign."}, "notes": ["These values belong to the calculated collinear order, which may well not be the real one, and another order would have others.", "The finest k-mesh has 1,800 points, with 110 empty bands and a smearing of 0.1 eV.", "The remaining notes are on the crystal's structure and ground state.", "Without a U, r²SCAN can turn an insulating oxide or halide with moments into a metal.", "r²SCAN can give a metal moments that are too large, or that the real one lacks, and can choose the wrong order."], "caution": "The crystal's structure or ground state is in some doubt; see the notes after the results.", "structure": {"cell": {"a": 2.987, "c": 18.194}, "sites": [["Cu", "3a", 0, 0, 0], ["Au", "3b", 0, 0, 0.5], ["O", "6c", 0, 0, 0.3889]], "relaxed_in": "r²SCAN", "starting_structure": "a calculated one from the Alexandria database"}, "values": {"anisotropy_constant_MJ_per_m3": null}, "ground_state": {"method": "r²SCAN", "program": "dft", "energy_above_hull_meV_per_atom": 0, "magnetic_order": "antiferromagnetic", "kind_of_order_is_decided_in_this_method": false}, "notes_on_the_results": {"notes": ["None of the figures below is given as a value, since it is an oxide or a halide that comes out as a metal, which is often false and then spoils the anisotropy.", "Spin–orbit coupling is added to the collinear state by second variation. In r²SCAN the spin moments within atomic spheres are Cu ±0.89; Au ±0.03 and 0.00; O ±0.35 and ±0.13 μB. The magnetic atoms are taken to be those of Cu.", "The easiest direction comes out as a. Spins along [0.50 1 0.92] cost 0.55 meV per magnetic atom more, and along [0.50 1 −0.02], the hardest, 0.69. The barrier between the first two is K = 1.88 MJ/m³, to within about 0.07 from the k-points and their smearing. The order has less symmetry than the crystal, and this is for the domain whose spins are reversed by the shortest step along [110] and kept by that along a.", "Orbital moments within atomic spheres, in second variation, with the spins along a and then along [0.50 1 0.92], and positive where parallel to the atom's spin: Cu 0.053 and 0.050; Au −0.002 and 0.013 μB.", "In the calculated order, spins are opposed in 1/3 of the Cu–Cu pairs at 2.99 Å. The real crystal's pattern can be another.", "The remaining notes are on the crystal's structure and ground state.", "The magnetic order is undecided, since the lowest states are too close to rank with confidence.", "A non-collinear magnetic order, of which none was calculated, is likely to be lower.", "In its magnetic order, a distortion strains the crystal by up to 0.2%, which is averaged out in the structure that is given."]}, "run_times": {"this_property": ["r²SCAN single point with force-theorem magnetic anisotropy, 2 runs (16 atoms, 225 k-points, spin-polarised): 2.1 min and 7.1 min (1,800-point k-mesh for the non-self-consistent bands) on 16 vCPUs (Intel Xeon).", "pymatgen, Ewald sums of magnetic dipoles: 1 s on 4 vCPUs (Intel Xeon).", "Together these used 2.5 vCPU-hours."]}}